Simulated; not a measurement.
{"formula": "K2CaCu6O2(AsO4)4", "space_group": "C2", "property": "effective masses", "method": {"name": "r²SCAN without spin–orbit coupling or phonons, as the bare bands' conductivity masses, averaged over each edge's carriers at 300 K", "program": "The DFT code and BoltzTraP2 26.3.1"}, "notes": ["A carrier's mass is the harmonic mean over directions.", "The distance to the next band is the least at one k-point, among the states within 0.1 eV of the edge.", "The masses are averaged over magnetic domains.", "The moments are held in their order, which a real crystal may have lost at 300 K. Another order, even of nearly the same energy, can halve or double a heavy mass.", "Values are capped at 50 mₑ. A heavier mass is only rough, and the interpolation's noise can make it far too light.", "The remaining notes are on the crystal's structure and ground state.", "r²SCAN can choose the wrong magnetic order, or give one to a crystal that really has none."], "caution": "Some of these results are doubtful; see the notes after them.", "values": {"electron_mass_mₑ": 6.2, "electron_masses_by_direction_mₑ": {"along c": 2.2, "along b": "over 50", "normal to the bc plane": "over 50"}, "electron_density_of_states_mass_mₑ": 6.9, "effective_density_of_conduction_states_at_300_K_per_cm3": 4.6e+20, "distance_to_the_next_conduction_band_of_its_spin_eV": 0.06, "hole_mass_mₑ": 23, "hole_masses_by_direction_mₑ": {"along c": 12, "normal to the bc plane": 24, "along b": "over 50"}, "hole_density_of_states_mass_mₑ": 8.8, "effective_density_of_valence_states_at_300_K_per_cm3": 6.5e+20, "distance_to_the_next_valence_band_of_its_spin_eV": 0.06}, "structure": {"cell": {"a": 17.356, "b": 5.657, "c": 8.571, "beta": 92.89}, "sites": [["K", "4c", 0.2042, 0, 0.7926], ["Ca", "2a", 0, 0.0576, 0], ["Cu", "2b", 0, 0.3, 0.5], ["Cu", "2b", 0, 0.7861, 0.5], ["Cu", "4c", 0.0831, 0.5218, 0.23], ["Cu", "4c", 0.1771, 0.4604, 0.5253], ["As", "4c", 0.0898, 0.5161, 0.8501], ["As", "4c", 0.1461, 0.004, 0.3514], ["O", "4c", 0.0169, 0.3345, 0.7799], ["O", "4c", 0.0634, 0.7992, 0.8467], ["O", "4c", 0.0743, 0.0372, 0.4821], ["O", "4c", 0.0735, 0.5494, 0.4557], ["O", "4c", 0.11, 0.3987, 0.0301], ["O", "4c", 0.1123, 0.8666, 0.1882], ["O", "4c", 0.1707, 0.4806, 0.75], ["O", "4c", 0.1759, 0.2849, 0.3204], ["O", "4c", 0.2166, 0.8421, 0.4451]], "relaxed_in": "r²SCAN", "starting_structure": "a calculated one from the Materials Cloud three-dimensional crystals database, as copied in the data set Massive Atomic Diversity"}, "ground_state": {"method": "r²SCAN", "program": "dft", "energy_above_hull_meV_per_atom": 6, "magnetic_order": "antiferromagnetic"}, "notes_on_the_results": {"notes": ["Electrons: 2.17 mₑ along c, 53 along b and 220 normal to the bc plane, with a harmonic mean of 6.19. Their density-of-states mass, with all bands and valleys, is 6.93 mₑ. At the edge's own wavevector, the next band of its spin lies 0.15 eV higher. Among the states within 0.1 eV of the edge, that vertical distance falls to about 0.06 eV.", "Holes: 11.8 mₑ along c, 24.5 normal to the bc plane and 160 along b, with a harmonic mean of 22.8. Their density-of-states mass, with all bands and valleys, is 8.79 mₑ. At the edge's own wavevector, the next band of its spin lies 0.19 eV lower. Among the states within 0.1 eV of the edge, that vertical distance falls to about 0.06 eV.", "HSE06 puts a band edge in another valley, so the masses may differ from these.", "The gap of these bands, 1.08 eV, is well under HSE06's, 3.51, but HSE06 can overstate the gaps of such compounds, so either may be the nearer.", "The magnetic cell is twice as large as the crystal's primitive cell. That folds the bands, so the next band can be the same one, brought from another wavevector.", "The remaining notes are on the crystal's structure and ground state.", "Without a U, the gap in r²SCAN of a compound with moments on an open d shell can be several times too narrow."], "on_the_method": {"known_error": "We have no test on magnets or on bands as narrow as its electrons' and holes', whose masses depend strongly on the functional, and whose real carriers often hop as small polarons."}}, "run_times": {"this_property": ["r²SCAN single point with band energies, 8 runs (62 atoms, 60 k-points, spin-polarised): from 2.8 min (bands at 1 k-point) to 13 min (bands at 160 k-points) on 16 vCPUs (AMD EPYC), summing to 68 min.", "BoltzTraP2, band interpolation and Boltzmann transport (62 atoms, 20 bands, 217 irreducible k-points): 4 s on 4 vCPUs (AMD EPYC).", "Together these used 18 vCPU-hours."]}}